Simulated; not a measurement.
{"formula": "Sr2InNbO6", "space_group": "P2_1/c", "property": "relaxed structure and ground state", "method": {"name": "PBE+D3", "program": "dft", "in_general": "The crystal is relaxed with density functional theory in a plane-wave PAW code, using PBE+D3, with spin. That is PBE, a GGA functional, with the D3(BJ) correction for dispersion forces. DFT starts from a learned potential's guess (PET-MAD or PET-OMat) where that lies near the starting structure, and from the starting structure too where the guess goes far. A few collinear magnetic orders are tried wherever a moment survives, and the relaxation keeps the starting symmetry unless such an order lowers it. All this is at 0 K, for perfectly ordered crystals, without zero-point energy, spin–orbit coupling or a Hubbard U."}, "structure": {"cell": {"a": 5.736, "b": 5.789, "c": 9.957, "beta": 125.26}, "sites": [["Sr", "4e", 0.2425, 0.0339, 0.7495], ["In", "2a", 0, 0, 0], ["Nb", "2d", 0.5, 0, 0.5], ["O", "4e", 0.1863, 0.2027, 0.4624], ["O", "4e", 0.2585, 0.7236, 0.4593], ["O", "4e", 0.3355, 0.0188, 0.261]], "relaxed_in": "PBE+D3", "starting_structure": "a measured one from the Crystallography Open Database", "before_relaxation": {"space_group": "P2_1/c", "cell": {"a": 5.735, "b": 5.742, "c": 9.933, "beta": 125.26}, "sites": [["Sr", "4e", 0.2468, 0.0214, 0.7514], ["In", "2a", 0, 0, 0], ["Nb", "2d", 0.5, 0, 0.5], ["O", "4e", 0.1906, 0.2121, 0.4663], ["O", "4e", 0.2542, 0.7243, 0.4663], ["O", "4e", 0.328, 0.0134, 0.2606]]}}, "values": {"volume_Å3_per_atom": 13.5, "density_g_per_cm3": 5.89, "formation_energy_eV_per_atom": -2.689, "band_gap_eV": 3.63, "least_direct_gap_eV": 3.79, "magnetic_order": "none"}, "measured": ["Measured at an unlisted temperature: a = 5.735 Å, b = 5.742 Å, c = 9.933 Å and β = 125.26° (Journal of Solid State Chemistry 179, 551, 2006; COD 1528928). The relaxed volume is 1.1% larger. In the measured cell, the relaxed fractional coordinates put every atom within 0.09 Å of its measured place."], "notes_on_the_results": {"notes": ["Relaxed Sr₂InNbO₆: space group P2_1/c, 20 atoms in the primitive cell, 13.50 Å³ per atom, 5.89 g/cm³", "Neighbours: Sr has 10 O (8 at 2.50 to 2.87 and 2 at 3.24 to 3.27 Å) [2 more O at 3.43 to 3.45 Å]. In has 6 O (4 at 2.17 and 2 at 2.18 Å) [InO₆ octahedron]. Nb has 6 O (4 at 1.99 and 2 at 2.00 Å) [NbO₆ octahedron]. O1 has 1 Nb at 1.99 Å, 1 In at 2.17 Å (Nb–O–In 156°) and 3 Sr (1 at 2.53, 1 at 2.78 and 1 at 2.86 Å). O2 has 1 Nb at 2.00 Å, 1 In at 2.18 Å (Nb–O–In 155°) and 3 Sr (1 at 2.53, 1 at 2.77 and 1 at 2.87 Å). O3 has 1 Nb at 1.99 Å, 1 In at 2.17 Å (Nb–O–In 155°) and 4 Sr (2 at 2.50 to 2.63 and 2 at 3.24 to 3.27 Å). The shortest Sr–In distance is 3.38 Å and Sr–Nb 3.38 Å.", "Formation energy: −2.689 eV per atom, from fcc Sr (space group Fm-3m), fcc In (space group Fm-3m, not its usual form), bcc Nb (space group Im-3m) and O₂ molecules.", "Magnetism: no moments survive from a start with parallel spins.", "Band gap (PBE+D3): 3.63 eV, indirect, from a point near k = (0.3, 0.28, −0.36) to Γ. The least direct gap is 3.79 eV, at the zone-boundary point k = (0.5, 0.5, −0.5). Here k is in the reciprocal axes of the conventional cell."]}, "run_times": {"this_calculation": ["PBE+D3 single point, 2 runs (20 atoms): 11 s (36 k-points, spin-polarised) and 15 s (150 k-points) on 4 vCPUs (AMD EPYC).", "PBE+D3 relaxation (20 atoms, 36 k-points, 5 steps): 12 s on 4 vCPUs (AMD EPYC).", "PBE+D3 single point with band energies (20 atoms, 36 k-points, bands at 97 k-points): 49 s on 16 vCPUs (Intel Xeon).", "PBE+D3 single point with band energies (20 atoms, 36 k-points, bands at 35 k-points): 11 s on 4 vCPUs (AMD EPYC).", "s-dftd3, D3 dispersion energies at several volumes (20 atoms): 1 s on 4 vCPUs (AMD EPYC).", "Together these used 16 vCPU-minutes."]}}